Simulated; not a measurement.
{"formula": "C9H11ClN4", "space_group": "P-1", "property": "refractive index and optical absorption", "method": {"name": "r²SCAN+rVV10 by independent particles, moved to HSE06's gap, without excitons, local fields, phonons or spin–orbit coupling", "program": "dft", "known_error": "In our tests on three crystals of molecules or rare-gas atoms the refractive index was 6 to 9% too high, partly because their relaxed cells are denser than the measured ones."}, "notes": ["Local fields, which are strong in a molecule or a molecular ion, would lower the index most along its bonds, and can halve the birefringence.", "The onsets rest on HSE06's gap, which is too narrow in such crystals, and leave out excitons, which lower a real edge and so take back much of that error, or reverse it. In our two tests, that gap lay 0.3 and 0.4 eV above the measured edge of absorption.", "Coordinates of k are in the reciprocal axes of the conventional cell.", "The remaining notes are on the crystal's structure and ground state.", "In a crystal of molecules, the gap in r²SCAN+rVV10 was typically 35 to 45% narrower than by G₀W₀ in our tests."], "structure": {"cell": {"a": 6.87, "b": 7.187, "c": 10.362, "alpha": 96.48, "beta": 106.86, "gamma": 93.19}, "sites": [["C", "2i", -0.0025, 0.2708, 0.1816], ["C", "2i", 0.1071, 0.5586, 0.7834], ["C", "2i", 0.3067, 0.8192, 0.2815], ["C", "2i", 0.3097, 0.3771, 0.1235], ["C", "2i", 0.335, 0.2873, 0.3469], ["C", "2i", 0.3479, 0.7171, 0.5057], ["C", "2i", 0.3534, 0.2005, 0.5532], ["C", "2i", 0.3679, 0.2153, 0.0385], ["C", "2i", 0.4316, 0.7801, 0.4073], ["H", "2i", 0.0386, 0.8466, 0.7689], ["H", "2i", 0.05, 0.7747, 0.928], ["H", "2i", 0.0712, 0.5234, 0.6732], ["H", "2i", 0.0595, 0.4364, 0.8242], ["H", "2i", 0.1966, 0.4552, 0.0595], ["H", "2i", 0.1828, 0.6971, 0.4836], ["H", "2i", 0.2337, 0.1192, 0.9826], ["H", "2i", 0.272, 0.5881, 0.8244], ["H", "2i", 0.4356, 0.269, 0.9652], ["H", "2i", 0.4422, 0.4759, 0.1771], ["H", "2i", 0.4785, 0.1362, 0.1035], ["N", "2i", 0.1983, 0.8498, 0.1788], ["N", "2i", 0.2192, 0.3125, 0.2237], ["N", "2i", 0.2381, 0.2332, 0.436], ["N", "2i", 0.4591, 0.6828, 0.6252], ["Cl", "2i", 0.231, 0.1274, 0.6656]], "relaxed_in": "r²SCAN+rVV10", "starting_structure": "a measured one from the Crystallography Open Database"}, "values": {"refractive_index_at_long_wavelengths": 1.77, "electronic_permittivity": 3.14, "refractive_index_at_589_nm": 1.83, "refractive_index_at_589_nm_by_polarisation": {"at 24° from b": 1.53, "at 20° from a": 1.76, "at 35° from c": 2.14}, "birefringence_at_long_wavelengths": 0.518, "birefringence_at_589_nm": 0.612, "abbe_number": 17, "onset_of_direct_absorption_at_1_per_μm_eV": 4.0, "onset_above_band_gap_eV": 0.01, "onset_of_direct_absorption_at_10_per_μm_eV": 4.36, "direct_absorption_at_589_nm_per_μm": 0, "efficiency_of_an_ideal_solar_cell_0.5_μm_thick_by_direct_absorption_percent": 0.0}, "ground_state": {"method": "r²SCAN+rVV10", "program": "dft", "energy_above_hull_meV_per_atom": 252, "magnetic_order": "none"}, "notes_on_the_results": {"notes": ["Every transition is moved up by 0.85 eV, which makes the least direct gap 4.00 eV, as in HSE06. That is also its band gap, to within 0.02 eV.", "The transition across r²SCAN+rVV10's least direct gap, at a point near k = (−0.24, 0.49, 0.22), is weak: its Kane energy 2|p|²/m is 0.25 eV, as a mean over polarisations. The first transition at that point whose mean Kane energy is 1 eV or more lies 0.43 eV higher.", "Some polarisation reaches 1 per μm at 4.00 eV, and at 4.38 eV all of them do, a spread of 0.38 eV. The first polarisation lies at 18° from a and the last at 24° from b, 86° apart.", "Up to 11 eV, the mean ε₂, smoothed by 0.1 eV, has 5 peaks, of which the lowest in energy and the most prominent are 9.8 at 4.5 eV, 2.3 at 6.1 eV, 2.1 at 6.7 eV and 1.5 at 7.3 eV.", "The remaining notes are on the crystal's structure and ground state.", "Its volume ends 5% smaller than in the measured structure from which it began. The calculation leaves out thermal and zero-point expansion."]}, "run_times": {"this_property": ["HSE06 single point with band energies (50 atoms, 12 k-points, bands at 9 k-points): 96 s on 16 vCPUs (Intel Xeon).", "r²SCAN+rVV10 single point with independent-particle optics (50 atoms, 36 k-points, 193 bands, k·p interpolation between the k-points): 18 s on 16 vCPUs (AMD EPYC).", "r²SCAN+rVV10 single point with independent-particle optics (50 atoms, 36 k-points, 1 k-point for the optics, 70 empty bands): 26 s on 16 vCPUs (AMD EPYC).", "Together these used 37 vCPU-minutes."]}}